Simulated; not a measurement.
{"formula": "ZnMnWO6", "space_group": "P4_2nm", "property": "phonon spectrum", "method": {"name": "harmonic phonons by finite displacements in r²SCAN+U", "program": "The DFT code for the forces and phonopy 4.13 for the interpolation, with our own scripts for the force constants and sums", "known_error": "In our tests of r²SCAN on magnetic insulators, mostly with a U, the highest optical frequency at Γ, without any longitudinal shift, was typically 1% from the measured one and at worst 35% (17 crystals), and the entropy, which lacks the spins' part, up to 22% too low (4)."}, "notes": ["The force constants are from frozen waves at 6 distinct wavevectors, on a superlattice that is at least 9 Å across.", "The LO–TO splitting is from Born charges and ε∞ found by perturbation theory with PBEsol+U, on the crystal as relaxed in PBEsol+U, with a U of 3.9 eV on Mn and 6.2 eV on W, so the longitudinal modes and the highest frequency are less sure than the rest.", "On a superlattice under 10 Å across the displacements may be off by 5% or more, since it has few of the long waves on which they rest.", "The sums over the modes are given whether or not the crystal survives to each temperature, and leave out anharmonicity, thermal expansion and the spins' part.", "An instability between the calculated wavevectors could be missed, as could a weak one to a uniform strain.", "The Debye temperature is that of a Debye spectrum with the same mean frequency, and can lie far from the usual one, which rests on the sound waves.", "The dispersion's lines are in the reciprocal axes of the conventional cell, and run from Γ up to the wave that doubles the primitive cell. A point with * is interpolated, which is least sure for the lowest branches, and can make a real mode imaginary. At ζ = 0 the longitudinal modes have their shift for that direction. On a superlattice under 10 Å across, a low mode with * can be off by half or more, as one was in our test of HfVGe.", "The values leave out spin–orbit coupling.", "The remaining notes are on the crystal's structure and ground state.", "In our tests on oxides, the gap in r²SCAN with a U missed measured ones by 0.5 eV on average, and was about as often too wide as too narrow.", "r²SCAN+U can choose the wrong magnetic order, or give one to a crystal that really has none."], "structure": {"cell": {"a": 4.592, "c": 8.86}, "sites": [["Zn", "2a", 0, 0, 0], ["Mn", "2a", 0, 0, 0.3295], ["W", "2a", 0, 0, 0.6675], ["O", "4c", 0.1846, 0.1846, 0.4955], ["O", "4c", 0.2036, 0.2036, 0.1749], ["O", "4c", 0.2096, 0.2096, 0.8156]], "relaxed_in": "r²SCAN+U (U = 1.7 eV on Mn and 3 eV on W)", "starting_structure": "a calculated one from the Alexandria database"}, "values": {"has_imaginary_modes": false, "highest_frequency_cm-1": 874, "optical_frequencies_at_gamma_cm-1": [68, 68, 129, 135, 135, 149, 171, 171, 193, 217, 235, 242, 242, 259, 259, 268, 287, 287, 306, 321, 327, 327, 332, 335, 335, 413, 413, 418, 437, 440, 455, 466, 466, 479, 487, 487, 529, 548, 548, 556, 564, 564, 619, 619, 633, 656, 669, 675, 730, 857, 874], "frequencies_at_zone_boundary_cm-1": {"Z": [55, 55, 62, 62, 129, 129, 134, 134, 156, 156, 169, 169, 199, 199, 231, 231, 263, 263, 300, 300, 305, 305, 310, 310, 340, 340, 342, 342, 410, 410, 448, 448, 455, 455, 470, 470, 491, 491, 531, 531, 549, 549, 560, 560, 619, 619, 638, 638, 664, 664, 735, 735, 871, 871], "M": [71, 71, 90, 90, 119, 119, 145, 145, 157, 157, 187, 187, 232, 232, 239, 239, 265, 265, 278, 278, 312, 312, 322, 322, 356, 356, 363, 363, 400, 400, 420, 420, 421, 421, 475, 475, 483, 483, 494, 494, 522, 522, 548, 548, 577, 577, 619, 619, 693, 693, 772, 772, 851, 851], "A": [79, 79, 92, 92, 134, 134, 149, 164, 164, 167, 194, 195, 195, 202, 236, 236, 257, 265, 265, 273, 310, 315, 319, 337, 353, 353, 358, 367, 402, 402, 417, 430, 430, 437, 465, 465, 469, 479, 504, 517, 517, 539, 546, 546, 571, 571, 619, 619, 692, 693, 766, 779, 850, 852], "X": [98, 98, 126, 126, 139, 139, 144, 144, 156, 156, 176, 176, 209, 209, 247, 247, 267, 267, 289, 289, 296, 296, 315, 315, 342, 342, 354, 354, 402, 402, 416, 416, 442, 442, 448, 448, 487, 487, 504, 504, 552, 552, 578, 578, 617, 617, 650, 650, 676, 676, 777, 777, 852, 852], "R": [102, 102, 119, 119, 136, 136, 145, 145, 166, 166, 188, 188, 209, 209, 235, 235, 269, 269, 283, 283, 296, 296, 314, 314, 338, 338, 349, 349, 401, 401, 423, 423, 439, 439, 457, 457, 479, 479, 525, 525, 541, 541, 580, 580, 616, 616, 647, 647, 678, 678, 777, 777, 850, 850]}, "dispersion_cm-1": {"(ζ, 0, 0)": {"ζ = 0": [0, 0, 0, 68, 70, 129, 135, 136, 149, 171, 176, 193, 217, 235, 242, 242, 259, 268, 280, 287, 302, 306, 321, 327, 327, 332, 335, 380, 413, 418, 433, 437, 440, 455, 466, 467, 479, 487, 490, 529, 548, 548, 556, 564, 611, 619, 633, 656, 669, 675, 730, 762, 857, 874], "ζ = 1/4*": [61, 87, 95, 97, 106, 124, 139, 145, 155, 162, 169, 191, 212, 222, 238, 260, 265, 271, 282, 289, 291, 304, 318, 318, 326, 337, 345, 375, 398, 413, 430, 436, 439, 446, 451, 455, 483, 491, 498, 512, 552, 553, 562, 573, 610, 620, 638, 650, 672, 688, 745, 777, 852, 866], "ζ = 1/2": [98, 98, 126, 126, 139, 139, 144, 144, 156, 156, 176, 176, 209, 209, 247, 247, 267, 267, 289, 289, 296, 296, 315, 315, 342, 342, 354, 354, 402, 402, 416, 416, 442, 442, 448, 448, 487, 487, 504, 504, 552, 552, 578, 578, 617, 617, 650, 650, 676, 676, 777, 777, 852, 852]}, "(ζ, ζ, 0)": {"ζ = 0": [0, 0, 0, 68, 70, 129, 135, 136, 149, 171, 176, 193, 217, 235, 242, 242, 259, 268, 280, 287, 302, 306, 321, 327, 327, 332, 335, 380, 413, 418, 433, 437, 440, 455, 466, 467, 479, 487, 490, 529, 548, 548, 556, 564, 611, 619, 633, 656, 669, 675, 730, 762, 857, 874], "ζ = 1/4*": [71, 80, 81, 117, 125, 135, 141, 150, 157, 165, 184, 195, 200, 208, 248, 249, 256, 282, 284, 291, 299, 305, 313, 322, 328, 332, 348, 375, 398, 413, 421, 427, 431, 436, 453, 466, 481, 489, 496, 525, 540, 551, 552, 573, 590, 614, 623, 642, 672, 697, 744, 798, 849, 864], "ζ = 1/2": [71, 71, 90, 90, 119, 119, 145, 145, 157, 157, 187, 187, 232, 232, 239, 239, 265, 265, 278, 278, 312, 312, 322, 322, 356, 356, 363, 363, 400, 400, 420, 420, 421, 421, 475, 475, 483, 483, 494, 494, 522, 522, 548, 548, 577, 577, 619, 619, 693, 693, 772, 772, 851, 851]}, "(0, 0, ζ)": {"ζ = 0": [0, 0, 0, 68, 68, 129, 135, 135, 149, 171, 171, 193, 217, 238, 242, 242, 259, 259, 268, 287, 287, 321, 327, 327, 332, 335, 335, 342, 413, 413, 437, 440, 455, 466, 466, 471, 487, 487, 529, 532, 548, 548, 564, 564, 619, 619, 633, 635, 657, 669, 720, 730, 864, 874], "ζ = 1/4*": [33, 33, 68, 68, 71, 132, 132, 137, 158, 170, 170, 180, 198, 226, 236, 236, 262, 262, 281, 292, 292, 319, 319, 324, 330, 339, 339, 343, 411, 411, 443, 443, 453, 467, 468, 468, 489, 489, 529, 532, 549, 549, 562, 562, 619, 619, 635, 639, 657, 669, 726, 734, 867, 874], "ζ = 1/2": [55, 55, 62, 62, 129, 129, 134, 134, 156, 156, 169, 169, 199, 199, 231, 231, 263, 263, 300, 300, 305, 305, 310, 310, 340, 340, 342, 342, 410, 410, 448, 448, 455, 455, 470, 470, 491, 491, 531, 531, 549, 549, 560, 560, 619, 619, 638, 638, 664, 664, 735, 735, 871, 871]}}, "density_of_states": {"bin_width_cm-1": 50, "percent_of_modes": [0, 4, 9, 9, 6, 9, 11, 5, 9, 8, 7, 6, 6, 4, 1, 3, 1, 3]}, "mean_frequency_cm-1": 389, "mean_frequency_by_element_cm-1": {"Zn": 174, "Mn": 334, "W": 184, "O": 468}, "debye_temperature_of_the_mean_frequency_K": 746, "widest_gap_cm-1": 50, "branch_groups": [{"branches": 50, "range_cm-1": [0, 697], "kinetic_energy_percent": {"O": 64, "Zn": 12, "Mn": 12, "W": 12}}, {"branches": 2, "range_cm-1": [720, 798], "kinetic_energy_percent": {"O": 95}}, {"branches": 2, "range_cm-1": [848, 874], "kinetic_energy_percent": {"O": 98}}], "zero_point_energy_meV_per_atom": 72.3, "vibrational_free_energy_meV_per_atom": {"50 K": 72, "100 K": 71, "200 K": 64, "298 K": 49, "600 K": -30, "1000 K": -189}, "vibrational_entropy_J_per_K_mol_atoms": {"50 K": 0.9, "100 K": 3.7, "200 K": 10.8, "298 K": 17.3, "600 K": 32.0, "1000 K": 44.0}, "isochoric_heat_capacity_J_per_K_mol_atoms": {"50 K": 2.2, "100 K": 6.7, "200 K": 14.1, "298 K": 18.4, "600 K": 22.9, "1000 K": 24.1}, "isochoric_specific_heat_at_298_K_J_per_g_K": 0.413, "mean_on_site_force_constant_N_per_m": {"Zn": 138, "Mn": 428, "W": 545, "O": 239}, "rms_displacement_along_one_axis_at_298_K_Å": {"Zn": 0.077, "Mn": 0.056, "W": 0.054, "O": 0.072}, "rms_displacement_along_one_axis_at_0_K_Å": {"Zn": 0.042, "Mn": 0.034, "W": 0.026, "O": 0.053}, "rms_displacement_by_axis_at_298_K_Å": {"Zn": {"c": 0.063, "perpendicular to c": 0.084}, "Mn": {"c": 0.052, "perpendicular to c": 0.058}, "W": {"c": 0.051, "perpendicular to c": 0.055}, "O": {"c": 0.068, "perpendicular to c": 0.074}}}, "ground_state": {"method": "r²SCAN+U", "program": "dft", "energy_above_hull_meV_per_atom": 59, "magnetic_order": "antiferromagnetic"}, "notes_on_the_results": {"notes": ["The optical frequencies at Γ are without the shift of the longitudinal modes, which takes none above the highest.", "The zone's boundary is listed only where a wave doubles the cell. The softest mode there has 50% of its kinetic energy on W, 24% on Zn, 14% on O and 11% on Mn, and moves the atoms mostly perpendicular to c. Zn moves furthest.", "The forces are those of its calculated antiferromagnetic order at 0 K."]}, "run_times": {"this_property": ["r²SCAN+U single point, 74 runs (spin-polarised): from 21 s (36 atoms, 64 k-points) to 2.5 min (72 atoms, 32 k-points) on 16 vCPUs (AMD EPYC), summing to 75 min.", "PBEsol+U single point (36 atoms, 32 k-points, spin-polarised): 20 s on 4 vCPUs (AMD EPYC).", "PBEsol+U single point (36 atoms, 147 k-points, spin-polarised): 22 s on 16 vCPUs (AMD EPYC).", "PBEsol+U relaxation (36 atoms, 32 k-points, spin-polarised, 5 steps): 23 s on 16 vCPUs (AMD EPYC).", "PBEsol+U single point with band energies, 2 runs (36 atoms, 147 k-points, spin-polarised): 20 s (bands at 3 k-points) and 41 s (bands at 39 k-points) on 16 vCPUs (AMD EPYC).", "PBEsol+U DFPT permittivity and Born charges with their ground state (36 atoms, 75 k-points, further k-points of its own for the field's response, spin-polarised): 1.7 min on 16 vCPUs (AMD EPYC).", "phonopy, phonon spectrum and thermal properties from given force constants (18 atoms): 3 s on 4 vCPUs (AMD EPYC).", "phonopy, phonon density of states from given force constants (18 atoms): 2 s on 4 vCPUs (AMD EPYC).", "phonopy, phonon dispersion from given force constants (18 atoms): 2 s on 4 vCPUs (AMD EPYC).", "Together these used 21 vCPU-hours."]}}